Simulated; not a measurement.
{"formula": "YRhSi2", "space_group": "Cmcm", "property": "relaxed structure and formation energy", "method": {"name": "r²SCAN", "program": "dft", "known_error": "On alloys and other crystals with few anions or none in our tests, it missed measured formation enthalpies by 0.05 eV per atom and volumes by 1.5% on average. Its competing phases and elements may have used any of our builds. Put on one zero, their energies agreed within 0.13 meV per atom in nine of ten, but about one magnetic run in fifty ended in another state."}, "notes": ["A learned potential took the relaxation's first steps, and DFT finished it. No distortion of lower symmetry was looked for, except any that an order of spins or orbitals brings, so the crystal may be unstable against one.", "The hull is built from a list of measured and predicted phases of these elements, in the same method. Most of those were relaxed by a learned potential and then loosely by DFT, which in a few left the potential's cell as it was.", "In our tests the cohesive energies of 22 transition metals missed by 0.4 eV per atom on average, and a compound carries its elements' errors in proportion.", "The states at the Fermi level are averaged over about 0.1 eV.", "A label such as Si1 counts that element's sites, in the structure's order.", "The formation energy is relative to hcp Y (ferromagnetic in r²SCAN, unlike the real metal; the moments lower that metal by about 40 meV per Y atom), fcc Rh and diamond Si."], "values": {"formation_energy_eV_per_atom": -0.987, "energy_above_hull_meV_per_atom": 30, "cohesive_energy_eV_per_atom": 5.71, "band_gap_eV": 0.0, "states_at_fermi_level_per_eV_per_atom": 0.43, "unenhanced_sommerfeld_coefficient_mJ_per_K2_per_mol_of_atoms": 1.0, "density_g_per_cm3": 5.83, "volume_Å3_per_atom": 17.67, "magnetic_order": "none", "dimensions_of_bonding": 3, "is_polar": false, "nearest_neighbours_Å": {"Rh–Si": 2.32, "Y–Si": 3.12}, "neighbours": {"Y": "10 Si at 3.12 to 3.18 Å and 4 Rh at 3.15 Å", "Rh": "5 Si (1 at 2.32, 2 at 2.38 and 2 at 2.39 Å) and 4 Y at 3.15 Å", "Si1": "1 Rh at 2.32 Å, 2 Si at 2.42 Å and 6 Y (4 at 3.12 and 2 at 3.15 Å)", "Si2": "4 Rh (2 at 2.38 and 2 at 2.39 Å), 4 Si at 2.91 Å and 4 Y (2 at 3.17 and 2 at 3.18 Å)"}, "shortest_distances_of_other_pairs_Å": {"Rh–Rh": 3.79}, "lowest_mixture_of_other_formulas": [{"formula": "Y2Rh3Si5", "space_group": "C2/c", "share_of_atoms": 0.625, "formation_energy_eV_per_atom": -1.026, "structure_is_from": "the Materials Project"}, {"formula": "Y2RhSi3", "space_group": "P6_3/mmc", "share_of_atoms": 0.375, "formation_energy_eV_per_atom": -1.002, "structure_is_from": "the Materials Project"}], "energy_above_that_mixture_meV_per_atom": 30}, "structure": {"cell": {"a": 4.12, "b": 16.656, "c": 4.119}, "sites": [["Y", "4c", 0, 0.105, 0.25], ["Rh", "4c", 0, 0.3227, 0.25], ["Si", "4c", 0, 0.462, 0.25], ["Si", "4c", 0, 0.7495, 0.25]], "relaxed_in": "r²SCAN", "before_relaxation": {"source": "a calculated one from the Alexandria database", "space_group": "Cmcm", "cell": {"a": 4.142, "b": 16.74, "c": 4.132}, "sites": [["Y", "4c", 0, 0.1051, 0.25], ["Rh", "4c", 0, 0.3231, 0.25], ["Si", "4c", 0, 0.4625, 0.25], ["Si", "4c", 0, 0.75, 0.25]]}}, "notes_on_the_results": {"notes": ["Learned potentials relaxed some other structures of this formula and put them higher, and DFT didn't calculate them. The nearest is in space group Pnma, and is estimated to lie about 90 meV per atom higher.", "The relaxed crystal is itself among the listed phases, one built by analogy.", "No lower state came from starting with parallel or opposed spins."]}, "run_times": {"relaxation_and_ground_state": ["The learned potential PET-MAD, first guess at the structure, which DFT may not use (8 atoms): 15 s on 4 vCPUs (AMD EPYC).", "r²SCAN single point, 8 runs (8 atoms): from 9 s (280 k-points, light settings) to 23 s (280 k-points, spin-polarised, light settings) on 4 vCPUs (AMD EPYC), summing to 1.9 min.", "r²SCAN single point, 4 runs (16 atoms, 144 k-points, spin-polarised, light settings): 12 to 17 s each on 16 vCPUs (AMD EPYC), summing to 60 s.", "r²SCAN relaxation, 2 runs (8 atoms): 9 s (270 k-points, 6 steps) and 12 s (576 k-points, 4 steps) on 16 vCPUs (AMD EPYC).", "r²SCAN single point with band energies (8 atoms, 320 k-points, bands at 258 k-points): 8 s on 16 vCPUs (AMD EPYC).", "Together these used 32 vCPU-minutes."]}}